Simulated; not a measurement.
{"formula": "La3AgGeS7", "space_group": "P6_3", "property": "surface energy and band edges", "of": {"face": "(1 1 -2 0)", "termination": "half a plane of Ag2Ge2S2, with S at 0.35 Å beneath it as cut"}, "method": {"name": "r²SCAN on a slab, with HSE06 for the band edges that are marked so", "program": "dft", "known_error": "In our tests on ten faces, ionisation energies were on average 0.4 eV off in HSE06 and 0.8 in r²SCAN, and up to 1.1 and 1.7 too low (MgO), and seven faces' affinities 0.3 and 0.4 eV off on average, and up to 0.9 and 1.2; the surface energy is untested."}, "notes": ["The band edges are the crystal's own, and leave out the face's states in the gap.", "The cut leaves half of one plane on each side, and a face that ends in a whole plane can have very different values.", "The cut breaks 9.4 La–S (2.93 to 3.12 Å), 3.7 Ge–S (2.18 to 2.23 Å) and 1.9 Ag–S (2.45 Å) bonds per nm², besides 3.7 Ag–La (3.33 Å) and 1.9 Ag–Ag (2.94 Å) contacts, for the two new faces together.", "The slab is bare and stoichiometric. A learned potential (PET-OMat) chose its cut and starting positions, from which r²SCAN relaxed it, with its middle held. A reconstruction may have been missed.", "The remaining notes are on the crystal's structure and ground state.", "r²SCAN puts Cu's and Ag's filled d levels too high, so such a compound's gap is typically 0.6 to 1.1 eV too narrow, and can close."], "caution": "Some of these results are doubtful; see the notes after them.", "values": {"surface_energy_J_per_m2": 0.83, "ionisation_energy_eV": 5.79, "electron_affinity_eV": 3.5, "ionisation_energy_hse06_eV": 6.13, "electron_affinity_hse06_eV": 3.31, "gap_at_face_eV": 1.9, "filled_surface_states_above_valence_top_eV": 0.38, "tensile_surface_stress_averaged_over_directions_N_per_m": 1.1, "outer_atoms_move_out_from_slab_middle_A": {"Ag": -0.13, "S": -0.42, "Ge": -1.02}}, "structure": {"cell": {"a": 10.502, "c": 5.877}, "sites": [["Ag", "2a", 0, 0, 0], ["La", "6c", 0.1238, 0.359, 0.0424], ["Ge", "2b", "1/3", "2/3", 0.6284], ["S", "2b", "1/3", "2/3", 0.2566], ["S", "6c", 0.0908, 0.2646, 0.5275], ["S", "6c", 0.1114, 0.5892, 0.7787]], "relaxed_in": "r²SCAN", "starting_structure": "a calculated one from the Materials Project", "slab": {"atoms": 72, "thickness_A": 15.8, "surface_cell": {"a": 5.88, "b": 18.19, "gamma": 90.0}}}, "ground_state": {"method": "r²SCAN", "program": "dft", "energy_above_hull_meV_per_atom": 0, "magnetic_order": "none"}, "notes_on_the_results": {"notes": ["Relaxing forms new S–S bonds of 2.10 Å.", "It moves Ge atoms by up to 1.3 Å, so the values are of a face that has rearranged, and may no longer end as it was cut.", "Another cut of this face gives 0.81 J/m²."]}, "run_times": {"this_property": ["The learned potential PET-OMat, first guess at the structure, which DFT may not use (24 atoms): 10 s on 4 vCPUs (AMD EPYC).", "The learned potential PET-OMat, screening and relaxations of candidate slabs, 5 runs (at most 128 atoms): from 64 s (1 face) to 5.6 min (13 faces) on 16 vCPUs, summing to 12 min.", "r²SCAN relaxation in a fixed cell, 8 runs (cell with vacuum): from 46 s (48 atoms, 3 k-points, 8 steps) to 82 s (72 atoms, 6 k-points, 5 steps) on 16 vCPUs (AMD EPYC), summing to 8.0 min.", "r²SCAN single point, 25 runs: from 21 s (48 atoms, 3 k-points, cell with vacuum) to 16 min (120 atoms, 25 k-points, cell with vacuum) on 16 vCPUs (AMD EPYC), summing to 55 min.", "r²SCAN single point, 5 runs (24 atoms): from 25 s (20 k-points) to 52 s (40 k-points) on 4 vCPUs (AMD EPYC), summing to 3.2 min.", "r²SCAN single point (120 atoms, 30 k-points, cell with vacuum): 7.7 min on 32 vCPUs (AMD EPYC).", "r²SCAN single point with band energies, 4 runs (72 atoms, 8 k-points, cell with vacuum): from 2.3 min to 2.8 min (both of those: bands at 13 k-points) on 16 vCPUs (AMD EPYC), summing to 10 min.", "r²SCAN single point with band energies, 2 runs (24 atoms, bands at 1 k-point): 22 s (16 k-points) and 36 s (36 k-points) on 4 vCPUs (AMD EPYC).", "HSE06 single point with band energies (24 atoms, 36 k-points, bands at 4 k-points): 54 s on 32 vCPUs (AMD EPYC).", "HSE06 single point, 4 runs (48 atoms, cell with vacuum): from 17 min (3 k-points) to 50 min (6 k-points) on 16 vCPUs (AMD EPYC), summing to 2.2 h.", "Together these used 63 vCPU-hours.", "These runs were for 10 cuts of its faces together."]}}